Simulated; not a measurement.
{"formula": "Na3Al(HPO4)(PO4)(OH)", "space_group": "C2/m", "property": "effective masses", "method": {"name": "r²SCAN without spin–orbit coupling or phonons, as the bare bands' conductivity masses, averaged over each edge's carriers at 300 K", "program": "The DFT code and BoltzTraP2 26.3.1", "known_error": "We have no test on bands as narrow as its holes', whose masses depend strongly on the functional, and whose real carriers often hop as small polarons, while in our tests the electrons' masses of 12 semiconductors were 8% off HSE06's."}, "notes": ["A carrier's mass is the harmonic mean over directions.", "The distance to the next band is the least at one k-point, among the states within 0.1 eV of the edge.", "A density-of-states mass gives the effective density of states at 300 K, and can lie under the conductivity mass where a band isn't parabolic.", "Values are capped at 50 mₑ. A heavier mass is only rough, and the interpolation's noise can make it far too light.", "The remaining notes are on the crystal's structure and ground state.", "The gap in r²SCAN is typically 20 to 30% too narrow, by our tests."], "values": {"electron_mass_mₑ": 0.53, "electron_masses_by_direction_mₑ": {"at 28° from [10−1]": 0.5, "across that direction": 0.55}, "electron_density_of_states_mass_mₑ": 0.53, "effective_density_of_conduction_states_at_300_K_per_cm3": 9.6e+18, "conduction_bottom_at": "Γ", "distance_to_the_next_conduction_band_eV": 2.18, "hole_mass_mₑ": 44, "hole_masses_by_direction_mₑ": {"at 8° from [101]": 31, "along b": "over 50", "at 28° from c": "over 50"}, "hole_density_of_states_mass_mₑ": 19, "effective_density_of_valence_states_at_300_K_per_cm3": 2.1e+21, "valence_top_at": "Γ", "distance_to_the_next_valence_band_eV": 0.15}, "structure": {"cell": {"a": 15.23, "b": 7.046, "c": 7.018, "beta": 96.65}, "sites": [["Na", "4e", 0.25, 0.25, 0], ["Na", "4h", 0, 0.2349, 0.5], ["Na", "4i", 0.3874, 0, 0.7866], ["Al", "4f", 0.25, 0.25, 0.5], ["H", "4i", 0.0612, 0, 0.8971], ["H", "4i", 0.1916, 0, 0.6789], ["P", "4i", 0.1201, 0, 0.207], ["P", "4i", 0.3782, 0, 0.2752], ["O", "4i", 0.0264, 0, 0.2604], ["O", "4i", 0.1197, 0, 0.9791], ["O", "4i", 0.2414, 0, 0.6059], ["O", "4i", 0.3338, 0, 0.0697], ["O", "4i", 0.4781, 0, 0.2876], ["O", "8j", 0.1511, 0.321, 0.6163], ["O", "8j", 0.1715, 0.1799, 0.2733]], "relaxed_in": "r²SCAN", "starting_structure": "a calculated one from the Materials Project"}, "ground_state": {"method": "r²SCAN", "program": "dft", "energy_above_hull_meV_per_atom": 0, "magnetic_order": "none"}, "notes_on_the_results": {"notes": ["Holes, whose edge lies at Γ: 30.6 mₑ at 8° from [101], 54 along b and 61 at 28° from c, with a harmonic mean of 44.4. Their density-of-states mass, with all bands and valleys, is 19.0 mₑ. At the edge's own wavevector, the next band lies 0.30 eV lower. Among the states within 0.1 eV of the edge, that vertical distance falls to about 0.15 eV."]}, "run_times": {"this_property": ["r²SCAN single point with band energies, 5 runs (34 atoms, 36 k-points): from 15 s (bands at 46 k-points) to 34 s (bands at 150 k-points) on 16 vCPUs (AMD EPYC), summing to 2.1 min.", "r²SCAN single point with band energies (34 atoms, 36 k-points, bands at 1 k-point): 13 s on 4 vCPUs (AMD EPYC).", "BoltzTraP2, band interpolation and Boltzmann transport (34 atoms, 5 bands, 253 irreducible k-points): 5 s on 4 vCPUs (AMD EPYC).", "Together these used 35 vCPU-minutes."]}}